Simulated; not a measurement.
{"formula": "CsTlPaCl6", "space_group": "P-31c", "property": "relaxed structure and formation energy", "method": {"name": "r²SCAN+rVV10", "program": "dft", "known_error": "On compounds of Pa to Cm in our tests, with or without rVV10, it missed over 50 measured formation enthalpies by 0.07 to 0.08 eV per atom and 147 volumes by 2.2% on average. Its competing phases and elements may have used any of our builds. Put on one zero, their energies agreed within 0.13 meV per atom in nine of ten, but about one magnetic run in fifty ended in another state."}, "notes": ["A learned potential took the relaxation's first steps, and DFT finished it. No distortion of lower symmetry was looked for, except any that an order of spins or orbitals brings, so the crystal may be unstable against one.", "The values with spin–orbit coupling rest on a further run, with no atom moved and the spins started along c. All the others leave it out. With Pa to Cm we haven't tested the coupling's effect on the formation energy against measurement, and it can differ much between functionals and between programs.", "The hull is built from a list of measured and predicted phases of these elements, in the same method. Most of those were relaxed by a learned potential and then loosely by DFT, which in a few left the potential's cell as it was.", "In our tests the cohesive energies of Th to Cm missed by up to 1 eV per atom.", "Without spin–orbit coupling, which lowers free atoms of Tl, Pb, Bi and Po, the cohesive energy is too high.", "The formation energy is relative to bcc Cs, hcp Tl, tetragonal Pa and Cl₂ molecules.", "Our list of phases has no other structure of this formula, so none was compared.", "Few compounds of Pa have been made, so a missing competing phase is likelier than usual.", "A partly filled 5f shell has several states in r²SCAN, and a calculation can end in one that is up to 0.1 eV per atom above the lowest, with another gap and another ranking of the magnetic orders.", "The moments on protactinium are the spins alone, without the orbital moment, which opposes the spin and is usually as large or larger. The real moments on protactinium, and their order, may be quite different, or they may vanish.", "Protactinium has no stable isotope, so this crystal is radioactive.", "With spin–orbit coupling a gap in r²SCAN+rVV10 is usually too narrow, so it needn't be nearer the real one than the gap without.", "r²SCAN+rVV10 can choose the wrong magnetic order, or give one to a crystal that really has none."], "caution": "Some of these results are doubtful; see the notes after them.", "structure": {"cell": {"a": 8.278, "c": 10.547}, "sites": [["Cs", "2c", "1/3", "2/3", 0.25], ["Tl", "2b", 0, 0, 0], ["Pa", "2d", "2/3", "1/3", 0.25], ["Cl", "12i", 0.0774, 0.3935, 0.6091]], "relaxed_in": "r²SCAN+rVV10", "before_relaxation": {"source": "a calculated one from the Alexandria database", "space_group": "P-31c", "cell": {"a": 8.262, "c": 11.89}, "sites": [["Cs", "2c", "1/3", "2/3", 0.25], ["Tl", "2b", 0, 0, 0], ["Pa", "2d", "2/3", "1/3", 0.25], ["Cl", "12i", 0.0763, 0.3947, 0.6225]]}}, "values": {"formation_energy_eV_per_atom": -2.082, "energy_above_hull_meV_per_atom": 58, "cohesive_energy_eV_per_atom": 4.07, "band_gap_eV": 1.24, "gap_is_direct": true, "least_direct_gap_eV": 1.24, "density_g_per_cm3": 4.14, "volume_Å3_per_atom": 34.78, "magnetic_order": "ferromagnetic", "kind_of_order_is_decided_in_this_method": false, "net_moment_μB_per_formula_unit": 1.0, "formation_energy_with_spin_orbit_eV_per_atom": -2.059, "band_gap_with_spin_orbit_eV": 0.95, "dimensions_of_bonding": 3, "is_polar": false, "nearest_neighbours_Å": {"Pa–Cl": 2.65, "Tl–Cl": 3.2, "Cs–Cl": 3.51}, "neighbours": {"Cs": "6 Cl at 3.51 Å", "Tl": "6 Cl at 3.20 Å", "Pa": "6 Cl at 2.65 Å [PaCl₆ octahedron, angles 85 to 92°]", "Cl": "1 Pa at 2.65 Å, 1 Tl at 3.20 Å and 1 Cs at 3.51 Å"}, "lowest_mixture_of_other_formulas": [{"formula": "Cs2PaCl6", "space_group": "P-3m1", "share_of_atoms": 0.5, "formation_energy_eV_per_atom": -2.435, "structure_is_by_analogy": true}, {"formula": "Tl2PaCl6", "space_group": "P2_1/c", "share_of_atoms": 0.5, "formation_energy_eV_per_atom": -1.845, "structure_is_from": "Alexandria"}], "energy_above_that_mixture_meV_per_atom": 58}, "notes_on_the_results": {"notes": ["Through its 6 Cl, Tl shares corners with 6 Pa. Through its 6 Cl, Pa shares corners with 6 Tl. That count leaves out Cs.", "The magnetic order is undecided, since the lowest states are too close to rank with confidence. The spins lie 7.1 Å or more apart and hardly couple, so they would be paramagnetic at all but the lowest temperatures.", "The gap depends on the order: in r²SCAN+rVV10 and on the same k-points, another state, with opposed spins and no net moment, has a gap that is 0.05 eV wider.", "The band gap is direct, at M. Both edges of the gap belong to the majority spin. The valence bands are as high at Γ, to within 0.01 eV. r²SCAN puts the filled 5f levels of protactinium too high and the empty ones too low, so the real gap may be much wider than r²SCAN's, as it was by 1.5 to 2 eV in our tests of three dioxides."]}, "run_times": {"relaxation_and_ground_state": ["The learned potential PET-MAD, first guess at the structure, which DFT may not use (18 atoms): 9 s on 4 vCPUs (AMD EPYC).", "r²SCAN+rVV10 single point, 6 runs (18 atoms): from 20 s (12 k-points, light settings) to 44 s (24 k-points, spin-polarised, light settings) on 4 vCPUs (Intel Xeon), summing to 3.1 min.", "r²SCAN+rVV10 single point, 5 runs (spin-polarised, light settings): from 14 s (18 atoms, 32 k-points) to 35 s (36 atoms, 6 k-points) on 16 vCPUs (Intel Xeon), summing to 1.8 min.", "r²SCAN+rVV10 relaxation, 4 runs (18 atoms, spin-polarised): from 7 s (3×3×3 k-mesh, 2 steps) to 43 s (81 k-points, 2 steps) on 16 vCPUs, summing to 82 s.", "r²SCAN+rVV10 single point with band energies, 3 runs (18 atoms, spin-polarised): from 9 s (12 k-points, bands at 13 k-points) to 47 s (81 k-points, bands at 33 k-points) on 16 vCPUs (Intel Xeon), summing to 83 s.", "r²SCAN+rVV10+SOC single point with band energies, 2 runs (18 atoms, 12 k-points): 45 s (with a search for the band edges over many further k-points) and 61 s (bands at 13 k-points) on 16 vCPUs (Intel Xeon).", "Together these used 1.9 vCPU-hours."]}}